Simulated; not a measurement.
{"material": "amorphous SiO₂/largely crystalline HfO₂ with an oxide layer of 75% Ba and 25% W", "family": "dipole layers between amorphous silica and largely crystalline hafnia", "design": {"dopant": "W", "codopant": "Ba", "share": 75}, "added_cations_1e14_per_cm2": {"Ba": 5.44, "W": 1.81}, "method": "Learned potentials made this structure. NEP89 quenched the two films, and PET-MAD relaxed them, and then, with every mass set to 25 u, melted the middle of the stack at 5000 K, held it at 3200 K for 4.5 ps, cooled it to 1400 K in 9 ps and then to 100 K, and relaxed it. r²SCAN at 500 eV (PAW, Γ point, dipole correction) then relaxed it for up to 12 steps, towards 0.12 eV/Å. Atoms tagged 0 stayed where the potentials put them, and those tagged 2 moved as one body. The undoped stacks' and crystalline oxides' values were calculated beforehand in the DFT code, with the same PAW files. A threshold shift is the vacuum step of a blank, which is the same stack with a layer of HfO₂, less this stack's.", "check_against_measurements": "This method missed its check: for six elements, differences between mean shifts were 0.32 V off, where 0.25 was allowed and predicting no change gives 0.44. That supports a large change's direction, and not its size. The other quantities are unchecked. No measured shift was compared for Ba. No measured shift was compared for W.", "limits": "There is no silicon channel, gate metal or fixed charge, and the layer was put at the interface by hand. The potentials have no explicit long-range electrostatics. PET-MAD's energies favour large dipoles more than r²SCAN's do, so it probably exaggerates differences between layers. The slab's free faces can set its gap. The melt's height is fixed by an assumed volume for each oxide, which the added thickness mostly repeats.", "note": "This is one small glass. Its step scatters from glass to glass by 0.6 to 1.2 V, depending on the layer, so only the mean of many is a prediction. A state's shares are as the DFT code divides it among the atoms, and another division would give other shares.", "zero_of_the_shifts": "The blank only adds HfO₂ to HfO₂, which should shift nothing, yet its vacuum step lies 0.26 ± 0.05 V from that of the stack with no layer, for an unknown cause. So the zero of these shifts is unsure by about that much, and those from the blank were mostly more negative than the measured ones.", "threshold_shift_of_all_cells_V": {"mean": -1.109, "standard_error": 0.077, "cells": 126, "mean_from_the_stack_with_no_layer": -0.844}, "r2SCAN": {"vacuum_step_hafnia_less_silica_eV": 0.881, "slab_gap_eV": 3.4, "highest_filled_state_shares": {"O": 0.95, "Si": 0.0, "Hf": 0.05, "Ba": 0.0, "W": 0.0}, "lowest_empty_state_shares": {"O": 0.69, "Si": 0.22, "Hf": 0.0, "Ba": 0.09, "W": 0.01}, "threshold_shift_V": -2.571, "largest_force_left_eV_per_angstrom": 0.106, "dopants": {"Ba": {"effective_coordination_number": 5.55, "oxygen_bond_angstrom": 2.703, "share_of_its_oxygens_on_Si": 0.56, "share_of_its_oxygens_on_Hf": 0.32}, "W": {"effective_coordination_number": 4.23, "oxygen_bond_angstrom": 1.817, "share_of_its_oxygens_on_Si": 0.1, "share_of_its_oxygens_on_Hf": 0.5}}, "Si_O_Si_bridges": 45, "oxygens_on_one_Si": 6, "O_O_bonds": 0}, "structure_from_the_learned_potentials": {"cell_angstrom": [10.5, 10.5, 30.0], "elements": "O O O O O O O O O Si O O Si Si O Si Si Si O O O O O O O Si O O O O O Si O O O O O O O O O O Si Si Si O Si O O O Si O O O Si Si O O Si Si Si O Si O Si Si O O Si O Si Si O Hf O O O O O O O Hf Hf O O O Hf Hf O Hf O O O Hf Hf O Hf O O O Hf O O O O O O Hf O O O O Hf O O Hf O Hf Hf O O O O Hf O Hf O O O O O Hf O Hf Hf O Hf Hf O Hf O Hf O O Ba Ba O O O O W Ba O Ba Ba O O W Ba O O O O O", "tags": "10010001001010111010110111011000110111100011001000000010111011111011000022212112122111212112221111111212121121222111112212211211122222122122212211111111111111111111", "positions_angstrom": [[1.28, 2.448, 12.722], [7.977, 2.748, 6.913], [0.426, 9.484, 7.495], [0.364, 0.94, 10.776], [2.584, 2.646, 5.786], [4.185, 0.449, 6.247], [9.515, 9.741, 5.309], [1.634, 5.658, 9.959], [2.039, 4.202, 7.812], [7.746, 1.691, 8.109], [5.6, 5.756, 13.07], [6.371, 1.012, 7.652], [3.298, 1.754, 9.139], [0.568, 9.525, 5.869], [7.412, 5.851, 15.102], [5.073, 4.387, 9.284], [1.682, 6.392, 11.431], [9.56, 9.828, 8.283], [6.448, 10.287, 10.336], [1.297, 8.131, 5.372], [8.665, 5.965, 10.209], [4.418, 2.947, 8.798], [8.597, 4.931, 5.672], [8.377, 7.805, 12.199], [7.587, 2.122, 9.713], [4.394, 4.911, 12.296], [0.085, 3.268, 6.284], [10.179, 5.748, 17.175], [5.031, 4.489, 10.888], [8.351, 9.051, 7.528], [9.152, 0.88, 8.113], [5.559, 10.349, 6.905], [4.308, 3.5, 13.112], [0.096, 9.47, 12.417], [2.138, 6.81, 7.547], [4.06, 0.477, 9.708], [9.597, 9.404, 9.845], [6.219, 1.848, 12.037], [0.132, 6.063, 11.958], [9.245, 4.48, 8.255], [2.243, 1.184, 7.938], [7.773, 6.522, 7.623], [8.978, 6.436, 11.786], [1.712, 9.095, 12.563], [9.147, 3.828, 6.747], [1.614, 5.299, 5.489], [5.637, 2.533, 13.414], [8.038, 7.598, 5.286], [1.598, 0.23, 5.536], [6.657, 4.666, 8.882], [1.607, 3.85, 6.293], [4.051, 5.562, 8.805], [10.165, 6.702, 6.652], [6.602, 9.758, 5.765], [7.137, 1.094, 10.944], [1.216, 6.734, 6.212], [0.137, 9.216, 17.25], [1.892, 7.968, 11.354], [5.014, 9.655, 9.72], [2.69, 1.112, 6.368], [7.043, 5.152, 13.739], [2.454, 0.042, 12.156], [9.84, 10.234, 11.226], [4.646, 8.476, 10.667], [1.724, 1.396, 11.62], [8.066, 5.465, 8.803], [2.932, 5.639, 12.228], [8.5, 0.572, 11.682], [8.619, 6.443, 6.25], [5.19, 9.317, 8.137], [2.451, 5.576, 8.56], [8.099, 9.102, 5.916], [5.559, 3.93, 22.897], [4.09, 7.431, 24.284], [2.794, 2.184, 24.659], [4.229, 5.685, 20.901], [5.236, 9.18, 24.71], [6.926, 5.661, 21.055], [9.658, 7.558, 19.061], [8.089, 3.932, 22.707], [0.48, 2.159, 17.184], [6.676, 5.68, 23.188], [1.425, 2.184, 23.184], [1.712, 2.204, 21.034], [1.694, 7.47, 18.962], [6.969, 0.423, 19.201], [1.426, 9.182, 23.182], [0.289, 5.676, 19.028], [10.487, 2.18, 24.711], [3.111, 0.418, 20.554], [3.83, 10.413, 16.008], [2.795, 9.185, 24.657], [2.793, 5.687, 24.658], [4.089, 0.43, 24.287], [8.33, 3.911, 20.554], [4.202, 2.187, 20.734], [5.664, 2.147, 19.279], [4.494, 0.4, 19.015], [9.726, 0.496, 18.854], [1.689, 3.962, 19.05], [5.669, 9.169, 19.373], [2.839, 7.432, 22.7], [1.68, 9.13, 21.04], [5.234, 5.68, 24.709], [0.8, 0.316, 15.293], [8.044, 5.683, 24.663], [4.517, 3.989, 19.0], [0.492, 2.238, 19.383], [0.309, 3.933, 22.898], [6.92, 9.11, 21.032], [0.31, 7.433, 22.897], [10.488, 9.182, 24.71], [9.34, 7.432, 24.29], [6.915, 2.246, 20.994], [9.426, 5.657, 20.645], [5.633, 5.671, 19.477], [6.992, 7.336, 19.03], [0.405, 9.174, 19.418], [4.088, 3.93, 24.288], [8.09, 0.432, 22.705], [9.449, 9.261, 20.838], [8.046, 2.184, 24.664], [8.091, 7.431, 22.705], [3.056, 3.968, 20.547], [1.708, 5.711, 21.006], [6.677, 2.182, 23.189], [4.177, 9.136, 20.779], [5.966, 1.748, 17.068], [1.709, 0.402, 19.098], [2.839, 0.433, 22.701], [5.561, 0.432, 22.897], [9.342, 0.431, 24.288], [0.311, 0.432, 22.893], [1.425, 5.684, 23.184], [3.018, 7.382, 20.54], [5.236, 2.181, 24.714], [6.677, 9.182, 23.187], [8.344, 0.47, 20.595], [5.563, 7.431, 22.896], [9.339, 3.932, 24.291], [8.045, 9.185, 24.662], [8.327, 7.427, 20.586], [2.837, 3.932, 22.703], [10.487, 5.682, 24.712], [5.994, 8.553, 12.742], [2.517, 2.124, 15.032], [2.432, 2.286, 10.413], [5.06, 1.554, 14.497], [6.562, 9.982, 14.826], [8.678, 0.776, 16.166], [5.592, 0.203, 16.138], [2.421, 8.29, 16.376], [9.665, 3.791, 18.98], [8.382, 7.722, 16.716], [10.099, 3.496, 10.91], [8.262, 5.176, 12.606], [5.984, 9.324, 17.275], [10.295, 0.502, 16.744], [8.483, 3.722, 16.703], [2.236, 8.479, 13.906], [4.468, 7.348, 18.96], [7.013, 3.994, 18.964], [6.806, 3.539, 13.961], [9.49, 2.155, 20.828]]}, "structure_after_r2SCAN": {"cell_angstrom": [10.5, 10.5, 30.0], "elements": "O O O O O O O O O Si O O Si Si O Si Si Si O O O O O O O Si O O O O O Si O O O O O O O O O O Si Si Si O Si O O O Si O O O Si Si O O Si Si Si O Si O Si Si O O Si O Si Si O Hf O O O O O O O Hf Hf O O O Hf Hf O Hf O O O Hf Hf O Hf O O O Hf O O O O O O Hf O O O O Hf O O Hf O Hf Hf O O O O Hf O Hf O O O O O Hf O Hf Hf O Hf Hf O Hf O Hf O O Ba Ba O O O O W Ba O Ba Ba O O W Ba O O O O O", "tags": "10010001001010111010110111011000110111100011001000000010111011111011000022212112122111212112221111111212121121222111112212211211122222122122212211111111111111111111", "positions_angstrom": [[1.242, 2.456, 12.722], [7.977, 2.748, 6.913], [0.426, 9.484, 7.495], [0.322, 0.959, 10.786], [2.584, 2.646, 5.786], [4.185, 0.449, 6.247], [9.515, 9.741, 5.309], [1.607, 5.68, 9.931], [2.039, 4.202, 7.812], [7.746, 1.691, 8.109], [5.519, 5.762, 13.032], [6.371, 1.012, 7.652], [3.292, 1.758, 9.149], [0.568, 9.525, 5.869], [7.278, 5.804, 15.052], [5.071, 4.386, 9.275], [1.627, 6.421, 11.396], [9.56, 9.828, 8.283], [6.434, 10.234, 10.318], [1.297, 8.131, 5.372], [8.653, 5.972, 10.198], [4.409, 2.949, 8.788], [8.597, 4.931, 5.672], [8.336, 7.853, 12.11], [7.55, 2.103, 9.702], [4.325, 4.92, 12.25], [0.085, 3.268, 6.284], [10.009, 5.627, 17.014], [5.026, 4.498, 10.871], [8.351, 9.051, 7.528], [9.152, 0.88, 8.113], [5.559, 10.349, 6.905], [4.214, 3.505, 13.036], [0.049, 9.487, 12.431], [2.138, 6.81, 7.547], [4.07, 0.484, 9.689], [9.587, 9.414, 9.843], [6.112, 1.827, 11.948], [0.088, 6.077, 11.946], [9.245, 4.48, 8.255], [2.243, 1.184, 7.938], [7.773, 6.522, 7.623], [8.947, 6.473, 11.763], [1.664, 9.091, 12.553], [9.147, 3.828, 6.747], [1.614, 5.299, 5.489], [5.529, 2.523, 13.324], [8.038, 7.598, 5.286], [1.598, 0.23, 5.536], [6.657, 4.666, 8.882], [1.607, 3.85, 6.293], [4.051, 5.562, 8.805], [10.165, 6.702, 6.652], [6.602, 9.758, 5.765], [7.084, 1.062, 10.921], [1.216, 6.734, 6.212], [0.052, 9.127, 17.052], [1.801, 8.001, 11.298], [4.985, 9.639, 9.713], [2.69, 1.112, 6.368], [6.952, 5.136, 13.675], [2.406, 0.033, 12.134], [9.804, 10.242, 11.234], [4.563, 8.461, 10.632], [1.694, 1.402, 11.624], [8.066, 5.465, 8.803], [2.885, 5.674, 12.183], [8.458, 0.588, 11.667], [8.619, 6.443, 6.25], [5.19, 9.317, 8.137], [2.451, 5.576, 8.56], [8.099, 9.102, 5.916], [5.365, 3.834, 22.699], [3.896, 7.334, 24.086], [2.6, 2.087, 24.461], [4.044, 5.596, 20.681], [5.042, 9.084, 24.512], [6.732, 5.566, 20.851], [9.487, 7.466, 18.888], [7.895, 3.835, 22.509], [0.294, 2.101, 17.023], [6.482, 5.584, 22.99], [1.231, 2.087, 22.986], [1.534, 2.104, 20.83], [1.511, 7.384, 18.776], [6.784, 0.314, 19.011], [1.232, 9.086, 22.984], [0.108, 5.577, 18.88], [10.293, 2.084, 24.513], [2.926, 0.329, 20.357], [3.69, 10.42, 15.847], [2.601, 9.088, 24.459], [2.599, 5.59, 24.46], [3.895, 0.334, 24.089], [8.134, 3.824, 20.382], [4.021, 2.098, 20.541], [5.484, 2.061, 19.11], [4.304, 0.311, 18.807], [9.549, 0.398, 18.64], [1.505, 3.863, 18.861], [5.49, 9.077, 19.19], [2.645, 7.336, 22.502], [1.501, 9.046, 20.833], [5.04, 5.583, 24.511], [0.748, 0.312, 15.136], [7.85, 5.587, 24.465], [4.32, 3.89, 18.78], [0.294, 2.146, 19.217], [0.115, 3.836, 22.7], [6.736, 9.011, 20.834], [0.116, 7.336, 22.698], [10.294, 9.086, 24.512], [9.146, 7.335, 24.092], [6.732, 2.151, 20.793], [9.232, 5.571, 20.471], [5.448, 5.579, 19.27], [6.804, 7.248, 18.837], [0.222, 9.083, 19.237], [3.894, 3.833, 24.09], [7.896, 0.335, 22.507], [9.268, 9.175, 20.649], [7.852, 2.087, 24.466], [7.897, 7.334, 22.507], [2.875, 3.874, 20.351], [1.516, 5.621, 20.788], [6.483, 2.086, 22.991], [3.999, 9.043, 20.577], [5.86, 1.689, 16.914], [1.531, 0.313, 18.878], [2.645, 0.336, 22.503], [5.367, 0.336, 22.699], [9.148, 0.334, 24.09], [0.117, 0.335, 22.695], [1.23, 5.587, 22.986], [2.835, 7.291, 20.352], [5.042, 2.084, 24.516], [6.483, 9.085, 22.989], [8.159, 0.37, 20.412], [5.369, 7.334, 22.698], [9.145, 3.835, 24.093], [7.851, 9.088, 24.464], [8.133, 7.337, 20.404], [2.643, 3.836, 22.505], [10.292, 5.586, 24.514], [5.917, 8.498, 12.71], [2.442, 2.179, 15.152], [2.431, 2.27, 10.422], [4.955, 1.562, 14.408], [6.426, 9.982, 14.656], [8.586, 0.645, 15.938], [5.458, 0.157, 15.996], [2.466, 8.209, 16.394], [9.485, 3.705, 18.83], [8.299, 7.646, 16.594], [9.898, 3.438, 11.179], [8.203, 5.222, 12.579], [5.793, 9.224, 17.072], [10.192, 0.409, 16.562], [8.334, 3.603, 16.582], [2.198, 8.409, 13.852], [4.266, 7.265, 18.731], [6.825, 3.904, 18.776], [6.736, 3.517, 13.809], [9.302, 2.05, 20.65]]}, "run_times": ["melt and quench of 2 cells with the learned potential PET-MAD, 64 runs (164 atoms): 1,806 to 5,911 s each on 4 vCPUs (AMD EPYC, Intel Xeon).", "r²SCAN relaxation, 127 runs (164 atoms): 127 to 850 s each on 16 vCPUs (AMD EPYC, Intel Xeon).", "HSE06 single point, 4 runs (164 atoms): 457 to 719 s each on 16 vCPUs (AMD EPYC)."]}